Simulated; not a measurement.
{"formula": "CsAuI3", "space_group": "I4/mmm", "property": "an insulator's quasiparticle gap, as photoemission measures it", "method": {"name": "G₀W₀, starting from the crystal as relaxed in r²SCAN+rVV10", "program": "dft", "settings": {"start": "PBE"}, "as_run": ["G₀W₀ from PBE, by the DFT code, on the structure that r²SCAN+rVV10 relaxed in the DFT code, with the screening's full dependence on frequency and without spin–orbit coupling or phonons."], "by_quantity": ["band gap, least direct gap: G₀W₀ from PBE"], "in_general": "One step of many-body perturbation theory corrects a starting functional's band edges for screened exchange and correlation. Excitons, phonons and spin–orbit coupling, which usually lower absorption edges, are left out. Started from r²SCAN it averaged 0.1 eV above 24 simple solids' measured gaps, and started from HSE06 0.3, scattering by 0.2. From r²SCAN, shallow filled d levels left gaps too narrow, by 1.4 eV in CuCl and 0.5 in ZnO, probably partly because our basis is incomplete. The DFT code calculates the quasiparticle levels. Our own scripts extrapolate them in plane waves and k-points, interpolate the corrections onto the crystal's denser bands, and for heavy atoms may estimate spin–orbit coupling from its effect in r²SCAN.", "caveats": ["One step of GW depends on its start. From PBE it usually leaves gaps too narrow, most with shallow filled d levels, or where it more than doubles PBE's gap."]}, "notes": ["G₀W₀ from PBE, by the DFT code, on the structure that r²SCAN+rVV10 relaxed in the DFT code, with the screening's full dependence on frequency and without spin–orbit coupling or phonons."], "caution": "Some of these results are doubtful; see the notes after them.", "values": {"band_gap_by_G₀W₀_from_PBE_in_eV": 0.82, "least_direct_gap_by_G₀W₀_from_PBE_in_eV": 0.85, "excess_of_the_least_direct_gap_over_the_band_gap_by_G₀W₀_from_PBE_in_eV": 0.04}, "structure": {"cell": {"a": 8.216, "c": 11.992}, "sites": [["Cs", "4d", 0, 0.5, 0.25], ["Au", "2a", 0, 0, 0], ["Au", "2b", 0, 0, 0.5], ["I", "4e", 0, 0, 0.2183], ["I", "8h", 0.2689, 0.2689, 0]], "relaxed_in": "r²SCAN+rVV10", "starting_structure": "a measured one from the Crystallography Open Database"}, "notes_on_the_results": {"notes": ["Band gap by G₀W₀: 0.82 eV, indirect, from a point near k = (0.41, 0, 0.02) to a point near k = (0.49, 0, 0.11). At their nearest, the two edges' k-points lie 0.08 Å⁻¹ apart. The least direct gap is 0.85 eV, at a point near k = (0.45, 0, 0). Here k is in the reciprocal axes of the conventional cell.", "In PBE, G₀W₀'s two edge states lie 0.51 eV apart. With bare exact exchange in place of PBE's exchange and correlation they would lie 3.1 eV apart, so screening takes back 2.3 eV. The quasiparticles' weights Z are 0.72 at the top and 0.71 at the bottom.", "Convergence: 128 k-points, with the screening and the empty bands cut off at 100 eV, give an unconverged 0.83 eV. Extrapolating the mesh, from 64 and 128 points, changes that by +0.03 eV. Extrapolating the basis, by runs with harder PAW files and cutoffs of up to 260 eV on a coarser mesh, and by a remainder that is fitted to higher cutoffs in small cells, changes it by −0.04 eV. An edge lies between the mesh's points, where the correction is interpolated. The numerical error is about ±0.16 eV, mostly from carrying the basis's effect from the coarser mesh to the edge states."], "on_the_method": {"caveats": ["An edge lies between the mesh's points, where the correction is interpolated. The numerical error is about ±0.16 eV, mostly from carrying the basis's effect from the coarser mesh to the edge states."], "uncertainty_of_the_calculation": {"band gap": "0.16 eV"}}}, "run_times": {"this_calculation": ["G₀W₀@PBE quasiparticle energies with their ground state, 3 runs (10 atoms): from 2.6 min (16 k-points, 998 bands, 100 eV screening cutoff) to 4.2 min (3×3×3 k-mesh, 998 bands, 100 eV screening cutoff) on 16 vCPUs (AMD EPYC), summing to 10 min.", "G₀W₀@PBE quasiparticle energies with their ground state, 3 runs (10 atoms, 1 k-point): from 61 s (998 bands, 100 eV screening cutoff) to 8.1 min (2,027 bands, 165 eV screening cutoff) on 4 vCPUs (Intel Xeon), summing to 11 min.", "G₀W₀@PBE quasiparticle energies with their ground state, 2 runs (10 atoms, 998 bands, 100 eV screening cutoff): 11 min (4×4×4 k-mesh) and 34 min (128 k-points) on 60 vCPUs (AMD EPYC).", "r²SCAN+rVV10 single point with band energies, 3 runs (10 atoms, 75 k-points): from 9 s (bands at 6 k-points) to 17 s (bands at 11 k-points) on 4 vCPUs, summing to 38 s.", "r²SCAN single point, 2 runs (10 atoms): 11 s (3×3×3 k-mesh) and 21 s (5×5×5 k-mesh) on 4 vCPUs.", "r²SCAN single point with band energies (10 atoms, 75 k-points, bands at 60 k-points): 8 s on 16 vCPUs (AMD EPYC).", "r²SCAN single point with band energies, 5 runs (10 atoms, 75 k-points): from 11 s (bands at 5 k-points) to 23 s (bands at 33 k-points) on 4 vCPUs (Intel Xeon), summing to 83 s.", "r²SCAN+SOC single point with band energies, 2 runs (10 atoms, 75 k-points): 16 s (bands at 9 k-points) and 40 s (with a search for the band edges over many further k-points) on 16 vCPUs (AMD EPYC).", "Together these used 49 vCPU-hours."]}}